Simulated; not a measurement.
{"fragment": "TiCp", "formula": "TiC5H5", "abbreviations": {"Cp": "cyclopentadienyl, C5H5"}, "face": "C49-TiSi₂(021)", "about": "Part of a network of reactions for the thermal atomic layer deposition of TiSi2 on itself. The slab was cut from the crystal at rev-vdW-DF2's lattice (a = 3.537, b = 13.585, c = 3.572 Å), and is 8.6 Å thick, with its lowest 56% of atoms held and Si outermost. In rev-vdW-DF2 it had the lowest surface energy, by only 0.1%, of 34 endings of 9 low-index faces that aren't polar, each in its smallest cell, at chemical potentials midway between those of the film's equilibria with its two neighbouring solids. In rev-vdW-DF2's tests of this slab with Cl, CO and an adatom, a finer k-mesh than the energies' moved an energy of adsorption by up to 0.010 eV (0.7%), a wider cell (where the site was the same) by 0.01 eV (0.8%), and more held layers by 0.04 eV (3.3%), where the percentages are of those energies' mean size. By rev-vdW-DF2's static energies this ending would take up more Si even at the film's Si-poor limit, so a lone fragment here binds to a face that would probably be partly covered. The solid TiSi2 of a cycle's reactions is the usual form, against which this one's static energy is -0.015 eV an atom in rev-vdW-DF2. The film is taken to be this form of the crystal, though it may grow in another, or be amorphous.", "method": "Plane-wave PAW DFT. rev-vdW-DF2 made the structures and vibrations, from starts that learned potentials proposed, and r²SCAN+rVV10, optB88-vdW and RPBE are single points on those structures. optB88-vdW is close kin to rev-vdW-DF2, so their agreement shows little, and RPBE has no dispersion, so it binds large fragments too weakly. A star marks what is adsorbed. Each fragment is alone in its cell on a clean face, where a film that grows is crowded and rough. Energies are electronic, with no zero-point energy unless they say so. The slab is Ti30Si60, with its lowest 50 atoms held, in a cell of 1.36 nm² by 25 Å, with a dipole correction. Its k-mesh is 2×2 shifted for structures and 3×3 for energies, which are extrapolated from a Gaussian smearing of 0.2 eV. Each energy had a search for lower electronic states. rev-vdW-DF2's also tested for a magnet, and the other methods have spin only where it found one. Free molecules and solids were relaxed in rev-vdW-DF2 too, in cells and meshes of their own, and each method has one cutoff for them and the slab. Atoms count as bonded within 1.22 times the sum of their covalent radii plus 0.1 Å, and hollows of different stacking aren't told apart. Wavenumbers are with the slab held still, so by the reduced mass the stretch of a bond to one of its atoms is too low, by up to about half where that atom is much the lighter.", "search": "The learned potential PET-MAD relaxed 112 starts, which were made by docking it at random sites. It then tried 96 changes to the lowest. Another learned potential relaxed 144 more starts. DFT relaxed 2 of the proposed structures.", "known_errors": ["Against 9 binding energies of H, O and small molecules on Ru, Rh and Ir, derived from measurements, the mean absolute error was 0.33 eV (29% of the mean size) in rev-vdW-DF2, 0.49 (43%) in r²SCAN+rVV10, 0.33 (29%) in optB88-vdW and 0.29 (25%) in RPBE. In rev-vdW-DF2, all of them were too strong. RPBE's error is mostly that of NH₃ and two alkanes, which it binds too weakly or not at all. In rev-vdW-DF2, 7 differences between them of over 0.2 eV (0.61 on average) were 25% off, and 100% had the right sign. So rev-vdW-DF2 missed our pass mark (0.2 eV and 25%, with differences under 50% off and 85% right in sign). Trends between faces are barely tested. No measured case had a halogen, a precursor or a large ligand, or was on Mo or a compound.", "In all 26 whole reactions that were checked against tabulated enthalpies (of metal halides, carbonyls and RuO₄), all four methods put the way from the gaseous precursor to the film too far uphill, by a mean 1.6 to 1.9 eV a molecule (47% to 57% of the mean size). Their spread doesn't show this error, and how it's shared among the steps is unknown.", "A random 75 early fragments were searched again, about three times as hard and from another seed. In rev-vdW-DF2 that found a state over 0.1 eV lower (3% of a mean formation energy) in 6 of them, by at most 0.8 eV. The larger ones among them had had about 50 to 65 starts on PET-MAD, where later ones have 112."], "first_starts_that_became_something_else_on_PET-MAD": {"TiH(cyclo[CCHCHCHCH])*": 3}, "formation_energy_eV": {"reaction": "Ti(solid) + 5 CH4(g) → Ti(Cp)* + 7.5 H2(g)", "rev-vdW-DF2": 2.84, "r²SCAN+rVV10": 3.34, "optB88-vdW": 2.84, "RPBE": 4.14, "range": "1.30 eV, 40% of their mean size (0.50 eV without RPBE)", "signs": "agree"}, "in_rev-vdW-DF2": {"bonded": "Ti to 4 Si and 2 Ti", "bonds_to_the_slab_Å": {"Ti1–Si(s)": [2.52, 2.52, 2.7, 2.93], "Ti1–Ti(s)": [2.92, 2.93]}, "own_bonds_Å": {"Ti1–C2": 2.35, "Ti1–C4": 2.38, "C2–C4": 1.42, "Ti1–C6": 2.38, "C4–C6": 1.42, "Ti1–C8": 2.35, "C6–C8": 1.43, "Ti1–C10": 2.34, "C2–C10": 1.42, "C8–C10": 1.42}, "bader_charge_e": 0.8, "bader_charges_e": {"Ti1": 1.23, "C2": -0.14, "C4": -0.13, "C6": -0.15, "C8": -0.15, "C10": -0.14}, "work_function_eV": {"clean": 4.95, "with_it": 4.55}, "d_band_centre_of_the_bonded_atoms_when_clean_eV": 1.01, "largest_move_of_a_slab_atom_Å": 0.14, "wavenumbers_cm-1": "37 58 62 139 175 205 320 326 386 594 595 778 791 799 825 827 874 885 998 1005 1051 1051 1114 1247 1347 1355 1417 1421 3128 3133 3143 3147 3155", "structure_Å": "Ti1 0.00 0.00 0.76; C2 -0.42 -1.14 2.78; H3 -0.82 -2.15 2.77; C4 0.96 -0.78 2.80; H5 1.79 -1.48 2.79; C6 1.04 0.63 2.81; H7 1.97 1.21 2.84; C8 -0.28 1.16 2.79; H9 -0.55 2.21 2.79; C10 -1.19 0.06 2.78; H11 -2.27 0.13 2.80; Si(s) -0.32 -0.37 -1.89; Ti(s) -0.52 2.20 -1.09; Ti(s) 2.25 -0.20 -1.09; Si(s) -2.27 0.22 -0.30; Si(s) 0.53 -2.22 -0.30; Si(s) 1.86 2.14 0.02"}, "run_times": ["a search for a fragment's poses with the learned potential PET-MAD (101 atoms): 546 s on 16 vCPUs (AMD EPYC).", "relaxations with a learned potential, and not DFT (101 atoms): 25 s on one shared H100.", "rev-vdW-DF2 relaxation of a slab, 3 runs (90 to 101 atoms): 52 to 507 s each on 16 vCPUs (AMD EPYC, Intel Xeon).", "rev-vdW-DF2 single point on a slab, with a search for lower electronic states, 3 runs (90 to 101 atoms): 31 to 497 s each on 16 vCPUs (AMD EPYC, Intel Xeon).", "r²SCAN+rVV10 single point on a slab, with a search for lower electronic states, 2 runs (90 to 101 atoms): 119 to 307 s each on 16 vCPUs (AMD EPYC, Intel Xeon).", "optB88-vdW single point on a slab, with a search for lower electronic states, 2 runs (90 to 101 atoms): 33 to 76 s each on 16 vCPUs (AMD EPYC, Intel Xeon).", "RPBE single point on a slab, with a search for lower electronic states, 2 runs (90 to 101 atoms): 37 to 44 s each on 16 vCPUs (AMD EPYC).", "rev-vdW-DF2 force constants of an adsorbate by finite differences in the DFT code, 2 runs (101 atoms): 622 to 1,319 s each on 16 vCPUs (AMD EPYC, Intel Xeon)."]}